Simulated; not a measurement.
{"film": "amorphous AlN", "gas": "CH₃OH", "bond": "Al–N", "reaction": "Al–N + CH₃OH → Al–OCH₃ + H–N", "method": "Plane-wave PAW DFT in VASP 6.6.1, at Γ, in fixed periodic cells with one molecule and no spin. The learned potential PET-MAD, with D3(BJ), proposed paths from each bond's roomiest sides, chose the bonds that DFT repeats, and chose the optimiser's steps. r²SCAN+rVV10 converged every minimum and saddle on its own forces at 400 eV, and relaxed down both sides of each saddle. Vibrations, and the energies that an outcome or a doubt quotes, are also at those settings. The other energies are single points at those structures, at 600 eV and with harder PAW datasets for most non-metals, in r²SCAN+rVV10, r²SCAN, rev-vdW-DF2 and PBE0-D3(BJ), of which the last three may prefer other structures. The top and the products were also tried as a triplet and with opposed spins, in r²SCAN+rVV10.", "cells": "The film is modelled by 6 periodic cells, with no surface, which were chosen from 12 for a low energy and a wide gap. First the learned potential PET-MAD-S 1.6 quenched them from the melt at a median of about 100 K/ps, with springs to keep hot anions from pairing. r²SCAN, in an earlier build of our DFT code, then aged each by keeping whichever of over 100 local disturbances lowered it, and r²SCAN+rVV10 relaxed it to zero stress. This record uses 3 of them, with their atoms relaxed again in VASP.", "atoms_in_a_cell": {"Al": 54, "N": 54}, "check_against_measurements": "These reactions missed our check against the literature, which is thin, and covers only H₂O and H₂ at Si–O, Ge–O, Si–Si and Si–N. With zero-point energies, r²SCAN+rVV10's lowest energies of reaction were 0.5 to 1.6 eV under four measured enthalpies, in silica, a sodium silicate and amorphous silicon, with one sign right. That mean error of 1.1 eV, or 530% of their size, misses both our first mark of 35% and the looser 0.3 eV that replaced it. Looking afterwards, we found each measured value between our lowest and typical ones, so these quickly made cells' most strained bonds are probably weaker than those that such measurements see. Only two of three measured orders were right, as H₂ came out harder to free from silicon than from its nitride. Two barriers met their mark of 25% on average, which says little: H₂'s release from silicon was 36% too high, and SiO₂'s typical barrier for H₂O matched a value that a model only extrapolates from the growth of cracks.", "known_errors": "In 14 such reactions of small molecules, all four functionals put the top too low against CCSD(T), by 0.16 to 0.23 eV on average (12 to 18%). So their agreement doesn't bound the error, and a rate may be 10³ to 10⁴ times too high at 25 °C, though tunnelling would raise the true one. Their energies of reaction were 0.03 to 0.05 eV off (4 to 8%). At 26 bonds in films, none of them a sulphide or selenide, our second DFT code agreed in r²SCAN+rVV10 to about 0.01 eV (1 to 2%). So did a 2×2×2 mesh, but for In₂O₃ and silicon's Si–Si, where it was 0.05 to 0.08 eV higher (3 to 13%). The search can miss the molecule's lowest pose near a bond, which leaves a barrier too low. The rest is by the learned potential. In a cell twice as wide, tops moved by 0.05 eV on average (3%) and products by 0.08 eV (13%), mostly down. The choice of random bonds leaves a typical value unsure by about 0.2 eV (11% of a top, and 27% of an energy of reaction), and a lowest value depends on these cells' few most strained bonds. The search is less sure in a film with a metal. In three of six such cases, twice the effort found a top or products 0.3 to 0.4 eV lower (about half the lowest values' mean size). It moved medians by up to 0.4 eV (45% of their mean size) for H₂O, and by up to 1.9 eV (160%) for HBr in Al₂O₃, so a large molecule's typical values in a dense film mean little.", "definitions": "The molecule H–Y splits across one of the film's bonds M–X, to give M–Y and X–H. Here M is Al, X is N, and Y is the molecule's O. At a metal, Y usually ends among several cations, of which M is only one and needn't be the nearest, so a film's different bonds can give much the same products. Energies over the free gas include the strain of making room in a cell of fixed volume, which a surface would spare, and which can outweigh the bonds' own energies in a dense film or for a large molecule. The molecule reacts alone, inside the film. A second molecule, a surface, a charge or a radical can lower the barrier greatly. Other reactions, as where H goes to an atom that isn't bonded to M, weren't searched, and may be easier or end lower. These products too may lie lower once they have moved further apart. The top is the path's highest saddle, and the barrier counts from the lowest minimum found before it, which is usually the intact molecule near the bond or bound to M. Its way through the film to that minimum isn't included, and may be the slower step. The potential also proposed other forms of the molecule and of the products near the path's two ends, and the ways between those and the path weren't followed. The energy of reaction is that of the products' lowest form found. Where the film relaxed lower once the gas was taken away, energies count from that. Rates are for one bond, by harmonic transition-state theory, with no tunnelling or back reaction. Only the molecule, M, X and X's own H vibrate, none more softly than 60 cm⁻¹. A prefactor goes with the barrier as given, and so holds the zero-point term. The rate at 1 bar is the rate once there times the chance that a molecule is there, in equilibrium with an ideal gas, and free energies have each gas at 1 bar. The film needn't last at these temperatures.", "search": "The cells have 648 such bonds. The potential searched 24 at random, and 24 more whose tops or products were their cell's lowest in a quicker look at the rest. At the random ones it found the molecule splitting at another bond first at 9, the molecule falling apart once it was put there at 6, products that didn't last at 3, other bonds reacting too or instead at 3 and no path at 3. Those counts aren't DFT's.", "summary_eV": {"the lowest top over the free gas": {"note": "Of the 6 bonds studied, the molecule splits at another bond first at 1, falls apart with no barrier once it's put there at 3 and falls apart from a start with the bond already open at 1. The lowest start from which it falls apart lies about 2.3 eV over the free gas, in r²SCAN+rVV10. By the potential, the molecule splits at another bond first at 9 of 24 random bonds, so it may have easier ways to react."}, "the barrier at the bond with the lowest top": {"note": "Of the 6 bonds studied, the molecule splits at another bond first at 1, falls apart with no barrier once it's put there at 3 and falls apart from a start with the bond already open at 1. By the potential, the molecule splits at another bond first at 9 of 24 random bonds, so it may have easier ways to react."}, "the lowest energy of reaction": {"r²SCAN+rVV10": 1.03, "r²SCAN": 1.51, "rev-vdW-DF2": 1.3, "PBE0-D3(BJ)": 0.68}, "a typical top over the free gas": {"note": "Of the 3 typical bonds studied, the molecule splits at another bond first at 1 and falls apart with no barrier once it's put there at 2."}, "a typical barrier": {"note": "None is given at a metal, where it would mostly measure dragging a bound molecule from another cation to a crowded bond."}, "a typical energy of reaction": {"r²SCAN+rVV10": 4.61, "r²SCAN": 5.07, "rev-vdW-DF2": 4.84, "PBE0-D3(BJ)": 4.15, "note": "It's over 3 bonds. The potential found a path of this reaction's own at only 6 of 24 random bonds. M and X stay bonded at 3 of them."}}, "methods_agree_on": {"the sign of the lowest energy of reaction": true, "the sign of a typical energy of reaction": true, "the order of their energies of reaction": true}, "bonds": [{"cell": 1, "atoms_M_and_X": [10, 105], "chosen_for": "being typical", "outcome": "By the potential, the molecule splits at another bond first, so only these products are given, as DFT relaxed them from the potential's. M and X stay bonded in the products.", "over_the_free_gas_and_the_bare_film_eV": {"products": {"r²SCAN+rVV10": 4.1, "r²SCAN": 4.55, "rev-vdW-DF2": 4.43, "PBE0-D3(BJ)": 3.64}}, "r²SCAN+rVV10": {"zero-point_energies_to_add_eV": {"products": 0.17}, "bare_film": {"M's_neighbours_Å": "N 1.87, N 1.88, N 1.89, N 1.91", "X's_neighbours_Å": "Al 1.78, Al 1.80, Al 1.87", "angles_at_X_from_M_degrees": [110, 114], "distances_Å": {"M–X": 1.87}, "Bader_charges": {"M": 2.41, "X": -2.34}, "gap_at_Γ_eV": {"r²SCAN+rVV10": 2.92, "PBE0-D3(BJ)": 4.45}}, "products": {"distances_Å": {"M–X": 1.94, "M–Y": 1.88, "Y–H": 1.97, "X–H": 1.03}, "Bader_charges": {"M": 2.44, "X": -2.04, "Y": -1.43, "H": 0.42}, "Y's_neighbours_Å": "C 1.38, Al 1.81, Al 1.88", "other_bonds_changed": {"made": {"Al–N": 3, "Al(M)–N": 1, "Al(M)–C": 1, "Al–O(Y)": 1}, "parted": {"Al(M)–N": 1}}, "gap_at_Γ_eV": {"r²SCAN+rVV10": 3.07, "PBE0-D3(BJ)": 4.58}}, "atoms_about_M_in_the_products_Å": "Al(M) 0.00 0.00 0.00; O(Y) -0.91 -1.53 -0.60; N(X) -0.48 0.52 -1.81; N 2.00 0.19 -0.17; N -0.45 -0.91 1.76; N -1.48 1.29 0.54; H 0.98 -1.88 0.03; C 0.34 -2.05 -0.84; H(H) -1.11 -0.25 -2.08; H 0.79 -1.56 -1.70; Al -0.53 1.04 2.40; Al -1.55 1.87 -1.23; Al -1.78 -2.31 0.78; Al 0.74 0.90 -3.03; H 0.30 -3.12 -0.99; N -3.29 -1.21 0.51; N 1.65 2.40 -2.39; Al -3.81 -1.36 -1.31; N -2.64 -1.94 -2.75; N -1.85 -3.93 -0.51; N -2.48 2.40 -2.69; Al -1.52 -3.45 -2.47; Al -2.49 -1.02 -4.28", "rates": {"25 °C": {"free_energy_of_reaction_eV": 4.86}, "400 °C": {"free_energy_of_reaction_eV": 5.67}, "900 °C": {"free_energy_of_reaction_eV": 6.72}}}}, {"cell": 1, "atoms_M_and_X": [25, 102], "chosen_for": "being typical", "outcome": "Once put beside the bond, the molecule falls apart with no barrier. It was let go from a structure that the potential had relaxed with the molecule held together, which is no minimum, and which r²SCAN+rVV10 at 400 eV puts about 7.3 eV over the free gas. The products' lowest form is 0.05 eV under the path's own end. M and X stay bonded in the products.", "over_the_free_gas_and_the_bare_film_eV": {"products": {"r²SCAN+rVV10": 4.58, "r²SCAN": 5.02, "rev-vdW-DF2": 4.93, "PBE0-D3(BJ)": 4.11}}, "r²SCAN+rVV10": {"zero-point_energies_to_add_eV": {"products": 0.16}, "bare_film": {"M's_neighbours_Å": "N 1.87, N 1.91, N 1.92, N 1.93", "X's_neighbours_Å": "Al 1.92, Al 1.94, Al 1.99, Al 2.11", "angles_at_X_from_M_degrees": [102, 106, 124], "distances_Å": {"M–X": 1.92}, "Bader_charges": {"M": 2.4, "X": -2.39}, "gap_at_Γ_eV": {"r²SCAN+rVV10": 2.92, "PBE0-D3(BJ)": 4.45}}, "products": {"distances_Å": {"M–X": 1.93, "M–Y": 1.94, "Y–H": 2.27, "X–H": 1.03}, "Bader_charges": {"M": 2.42, "X": -1.98, "Y": -1.48, "H": 0.36}, "Y's_neighbours_Å": "C 1.41, Al 1.84, Al 1.94, Al 2.02", "other_bonds_changed": {"made": {"Al–N": 3, "Al–N(X)": 1, "Al–O(Y)": 2}, "parted": {"Al–N": 1, "Al–N(X)": 2}}, "gap_at_Γ_eV": {"r²SCAN+rVV10": 3.2, "PBE0-D3(BJ)": 4.71}}, "atoms_about_M_in_the_products_Å": "Al(M) 0.00 0.00 0.00; N 1.26 -0.67 -1.16; N 0.69 -0.17 1.75; N(X) -0.40 1.88 -0.21; O(Y) -1.65 -0.11 -1.01; H -1.79 0.15 1.03; C -2.42 0.16 0.13; H(H) -0.92 2.03 -1.09; N -1.00 -2.43 -0.45; Al 0.37 -2.20 -1.66; Al 2.37 1.09 0.99; Al 1.53 0.90 -2.20; N 2.46 1.70 -0.80; H -2.96 1.10 0.06; Al -1.66 2.42 1.18; H -3.09 -0.68 0.28; Al -1.67 0.69 -2.66; N 0.05 0.99 -3.34; Al -2.38 -1.82 -1.80; N -0.76 -1.65 -3.04; Al 0.25 3.72 -0.15; N -0.40 3.66 1.62; N -2.80 2.21 -2.43; N -3.12 -0.44 -3.16; N -0.70 4.50 -1.58", "rates": {"25 °C": {"free_energy_of_reaction_eV": 5.32}, "400 °C": {"free_energy_of_reaction_eV": 6.13}, "900 °C": {"free_energy_of_reaction_eV": 7.17}}}}, {"cell": 2, "atoms_M_and_X": [8, 85], "chosen_for": "a low top", "outcome": "Once put beside the bond, the molecule falls apart with no barrier. It was let go from a structure that the potential had relaxed with the molecule held together, which is no minimum, and which r²SCAN+rVV10 at 400 eV puts about 2.3 eV over the free gas. M and X stay bonded in the products.", "over_the_free_gas_and_the_bare_film_eV": {"products": {"r²SCAN+rVV10": 1.71, "r²SCAN": 2.21, "rev-vdW-DF2": 1.88, "PBE0-D3(BJ)": 1.37}}, "r²SCAN+rVV10": {"zero-point_energies_to_add_eV": {"products": 0.12}, "bare_film": {"M's_neighbours_Å": "N 1.81, N 1.85, N 1.86, N 1.97", "X's_neighbours_Å": "Al 1.85, Al 1.86, Al 1.90, Al 1.91", "angles_at_X_from_M_degrees": [86, 107, 162], "distances_Å": {"M–X": 1.86}, "Bader_charges": {"M": 2.39, "X": -2.41}, "gap_at_Γ_eV": {"r²SCAN+rVV10": 2.69, "PBE0-D3(BJ)": 4.21}}, "products": {"distances_Å": {"M–X": 2.08, "M–Y": 2.0, "Y–H": 2.43, "X–H": 1.04}, "Bader_charges": {"M": 2.43, "X": -2.12, "Y": -1.43, "H": 0.42}, "Y's_neighbours_Å": "C 1.38, Al 1.97, Al 2.00", "other_bonds_changed": {"made": {"Al–O(Y)": 1}}, "gap_at_Γ_eV": {"r²SCAN+rVV10": 2.78, "PBE0-D3(BJ)": 4.3}}, "atoms_about_M_in_the_products_Å": "Al(M) 0.00 0.00 0.00; N 1.11 1.31 -0.64; N -1.52 1.14 -0.02; N 0.00 0.10 1.99; O(Y) 0.38 -0.98 -1.70; N(X) -0.79 -1.89 0.34; H(H) -1.53 -1.56 -0.31; H -1.04 0.43 -1.94; C -0.79 -0.55 -2.28; Al -1.67 1.02 1.77; Al -1.06 -1.37 2.07; Al -0.31 2.70 -0.36; H -1.66 -1.20 -2.01; Al 2.62 1.25 0.33; Al 1.02 -2.84 0.36; Al 1.52 1.11 -2.47; Al -3.00 0.58 -0.94; H -0.70 -0.44 -3.36; N -2.78 -0.61 2.19; N 1.64 -3.22 -1.35; N -3.62 -1.15 -0.67; Al 1.42 -2.10 -2.94; Al -1.59 -3.64 0.24; N 2.34 -0.39 -3.22; N -0.07 -4.20 1.18; Al -3.88 -1.83 1.00; N -1.36 -3.95 -1.59; N -0.19 -2.52 -4.08", "rates": {"25 °C": {"free_energy_of_reaction_eV": 2.42}, "400 °C": {"free_energy_of_reaction_eV": 3.2}, "900 °C": {"free_energy_of_reaction_eV": 4.21}}}}, {"cell": 3, "atoms_M_and_X": [19, 69], "chosen_for": "low products", "outcome": "With the bond already open, the molecule falls apart. It was let go from a structure that the potential had relaxed with the molecule held together, which is no minimum, and which r²SCAN+rVV10 at 400 eV puts about 3.8 eV over the free gas. The products' lowest form is 0.18 eV under the path's own end.", "over_the_free_gas_and_the_bare_film_eV": {"products": {"r²SCAN+rVV10": 1.03, "r²SCAN": 1.51, "rev-vdW-DF2": 1.3, "PBE0-D3(BJ)": 0.68}}, "r²SCAN+rVV10": {"zero-point_energies_to_add_eV": {"products": 0.19}, "bare_film": {"M's_neighbours_Å": "N 1.83, N 1.89, N 1.92, N 1.92", "X's_neighbours_Å": "Al 1.79, Al 1.81, Al 1.83", "angles_at_X_from_M_degrees": [116, 136], "distances_Å": {"M–X": 1.83}, "Bader_charges": {"M": 2.42, "X": -2.33}, "gap_at_Γ_eV": {"r²SCAN+rVV10": 2.61, "PBE0-D3(BJ)": 4.14}}, "products": {"distances_Å": {"M–X": 2.9, "M–Y": 1.91, "Y–H": 2.13, "X–H": 1.02}, "Bader_charges": {"M": 2.42, "X": -1.97, "Y": -1.47, "H": 0.31}, "Y's_neighbours_Å": "C 1.40, Al 1.89, Al 1.91, Al 2.24", "other_bonds_changed": {"made": {"Al–O(Y)": 2, "Al–N": 1, "Al–N(X)": 1}, "parted": {"Al–N": 1}}, "gap_at_Γ_eV": {"r²SCAN+rVV10": 2.79, "PBE0-D3(BJ)": 4.33}}, "atoms_about_M_in_the_products_Å": "Al(M) 0.00 0.00 0.00; N 1.56 -0.21 -0.89; N -1.51 -0.40 -0.96; O(Y) -0.23 -1.65 0.94; N -0.24 1.30 1.40; H(H) 1.26 -0.36 1.73; C -0.74 -1.44 2.22; N(X) 2.07 -0.98 1.78; Al -2.79 0.78 -0.27; H -0.06 -0.83 2.80; Al -1.92 -2.18 -0.43; H -1.74 -1.02 2.16; Al 1.35 -2.69 1.16; Al 3.21 0.20 0.84; Al 1.23 1.86 2.49; N -0.62 -3.35 -0.99; H -0.87 -2.41 2.66; N 2.99 1.82 1.77; N 2.56 -3.17 -0.11; N 1.24 0.54 3.95; Al 2.35 -1.08 3.61; Al 3.98 -2.57 1.24; N 4.81 -0.91 0.80; N 3.56 -2.58 3.12", "rates": {"25 °C": {"free_energy_of_reaction_eV": 1.81}, "400 °C": {"free_energy_of_reaction_eV": 2.63}, "900 °C": {"free_energy_of_reaction_eV": 3.68}}}}, {"cell": 3, "atoms_M_and_X": [19, 99], "chosen_for": "being typical", "outcome": "Once put beside the bond, the molecule falls apart with no barrier. It was let go from a structure that the potential had relaxed with the molecule held together, which is no minimum, and which r²SCAN+rVV10 at 400 eV puts about 7.9 eV over the free gas. M and X stay bonded in the products.", "over_the_free_gas_and_the_bare_film_eV": {"products": {"r²SCAN+rVV10": 5.14, "r²SCAN": 5.64, "rev-vdW-DF2": 5.17, "PBE0-D3(BJ)": 4.72}}, "r²SCAN+rVV10": {"zero-point_energies_to_add_eV": {"products": 0.14}, "bare_film": {"M's_neighbours_Å": "N 1.83, N 1.89, N 1.92, N 1.92", "X's_neighbours_Å": "Al 1.84, Al 1.89, Al 1.90, Al 2.00", "angles_at_X_from_M_degrees": [100, 121, 122], "distances_Å": {"M–X": 1.89}, "Bader_charges": {"M": 2.42, "X": -2.39}, "gap_at_Γ_eV": {"r²SCAN+rVV10": 2.61, "PBE0-D3(BJ)": 4.14}}, "products": {"distances_Å": {"M–X": 1.98, "M–Y": 2.22, "Y–H": 2.54, "X–H": 1.03}, "Bader_charges": {"M": 2.44, "X": -2.03, "Y": -1.45, "H": 0.39}, "Y's_neighbours_Å": "C 1.39, Al 1.89, Al 2.04, Al 2.22", "other_bonds_changed": {"made": {"Al–N": 3, "Al–C": 1, "Al–O(Y)": 2}, "parted": {"Al–N": 4, "Al–N(X)": 1}}, "gap_at_Γ_eV": {"r²SCAN+rVV10": 3.03, "PBE0-D3(BJ)": 4.52}}, "atoms_about_M_in_the_products_Å": "Al(M) 0.00 0.00 0.00; N 0.39 -1.33 1.20; N -0.72 1.44 1.08; N -1.51 -0.25 -1.22; N(X) 1.30 -0.35 -1.45; O(Y) 1.87 1.11 0.47; H(H) 1.96 -0.98 -0.97; Al -2.03 -1.96 -0.68; Al 2.10 1.34 -1.54; Al 0.75 -2.96 0.58; Al 0.25 1.89 2.54; H 1.01 2.97 0.59; C 1.85 2.41 0.97; Al 1.61 -0.47 -3.28; H 1.93 2.46 2.07; Al 3.69 0.69 0.73; Al 1.18 -3.09 -1.92; N 2.40 -2.98 -0.46; H 2.75 2.97 0.69; N 3.88 1.60 -0.93; Al 3.73 -2.30 0.76; N 2.54 1.11 -3.48; N 3.78 1.16 2.41; N 2.10 -2.32 -3.46", "rates": {"25 °C": {"free_energy_of_reaction_eV": 5.87}, "400 °C": {"free_energy_of_reaction_eV": 6.68}, "900 °C": {"free_energy_of_reaction_eV": 7.72}}}}, {"cell": 3, "atoms_M_and_X": [37, 104], "chosen_for": "a low top", "outcome": "The path has one saddle. The molecule rests on another atom than M, and the barrier includes its move from there, where it may split more easily. With the rest of the film held, the reacting atoms have no unstable vibration at the top, so their softest stands in for it, and any rate is rougher. With the final settings and zero-point energies next to no barrier is left, so it has no rate. M and X stay bonded in the products.", "over_the_free_gas_and_the_bare_film_eV": {"before the top": {"r²SCAN+rVV10": 2.71, "r²SCAN": 3.22, "rev-vdW-DF2": 2.77, "PBE0-D3(BJ)": 2.32}, "top": {"r²SCAN+rVV10": 2.71, "r²SCAN": 3.22, "rev-vdW-DF2": 2.77, "PBE0-D3(BJ)": 2.34}, "products": {"r²SCAN+rVV10": 2.64, "r²SCAN": 3.16, "rev-vdW-DF2": 2.68, "PBE0-D3(BJ)": 2.28}}, "barrier_eV": {"r²SCAN+rVV10": 0.01, "r²SCAN": 0.01, "rev-vdW-DF2": 0.0, "PBE0-D3(BJ)": 0.02}, "r²SCAN+rVV10": {"zero-point_energies_to_add_eV": {"before the top": 0.13, "top": 0.07, "products": 0.13}, "bare_film": {"M's_neighbours_Å": "N 1.84, N 1.84, N 1.90, N 1.90", "X's_neighbours_Å": "Al 1.87, Al 1.90, Al 1.92, Al 2.01, Al 2.18", "angles_at_X_from_M_degrees": [85, 96, 104, 133], "distances_Å": {"M–X": 1.9}, "Bader_charges": {"M": 2.41, "X": -2.46}, "gap_at_Γ_eV": {"r²SCAN+rVV10": 2.61, "PBE0-D3(BJ)": 4.14}}, "before the top": {"distances_Å": {"M–X": 2.02, "M–Y": 2.46, "Y–H": 1.08, "X–H": 1.43}, "Bader_charges": {"M": 2.41, "X": -2.36, "Y": -1.33, "H": 0.56}, "Y's_neighbours_Å": "H 1.08, C 1.40, Al 1.98", "other_bonds_changed": {"made": {"Al–O(Y)": 1, "Al–N": 1}}, "gap_at_Γ_eV": {"r²SCAN+rVV10": 2.74, "PBE0-D3(BJ)": 4.27}}, "top": {"distances_Å": {"M–X": 2.03, "M–Y": 2.42, "Y–H": 1.14, "X–H": 1.34}, "Bader_charges": {"M": 2.41, "X": -2.34, "Y": -1.33, "H": 0.54}, "other_bonds_changed": {"made": {"Al–O(Y)": 1, "Al–N": 1}}, "gap_at_Γ_eV": {"r²SCAN+rVV10": 2.74, "PBE0-D3(BJ)": 4.27}}, "products": {"distances_Å": {"M–X": 2.11, "M–Y": 2.23, "Y–H": 1.49, "X–H": 1.07}, "Bader_charges": {"M": 2.42, "X": -2.23, "Y": -1.38, "H": 0.48}, "Y's_neighbours_Å": "C 1.39, Al 1.95, Al 2.23", "other_bonds_changed": {"made": {"Al–O(Y)": 1, "Al–N": 1}}, "gap_at_Γ_eV": {"r²SCAN+rVV10": 2.75, "PBE0-D3(BJ)": 4.27}}, "atoms_about_M_at_the_top_Å": "Al(M) 0.00 0.00 0.00; N -0.64 -1.27 -1.13; N -1.55 1.00 0.07; N 0.14 -0.24 1.84; H(H) 0.95 1.16 -1.25; N(X) 1.57 1.28 -0.07; O(Y) 0.26 1.07 -2.15; Al -2.11 0.04 -1.44; Al 1.43 1.08 1.82; Al -1.61 0.54 1.91; Al 0.67 -1.84 -2.25; Al 2.98 -0.11 -0.60; H -1.19 2.37 -1.56; N 2.14 -0.70 -2.16; C -0.27 2.36 -2.13; Al 0.65 3.32 0.48; H 0.48 3.05 -1.76; N 0.80 2.82 2.27; Al 1.75 0.71 -3.39; Al 2.77 2.51 -1.19; N -2.43 1.12 -2.96; H -0.56 2.68 -3.12; N 4.13 1.20 -1.35; N 2.28 2.57 -2.98; N 1.97 4.10 -0.50; N 0.31 0.37 -4.90", "rates": {"25 °C": {"free_energy_of_reaction_eV": 3.36}, "400 °C": {"free_energy_of_reaction_eV": 4.17}, "900 °C": {"free_energy_of_reaction_eV": 5.21}}}}], "run_times": ["r²SCAN+rVV10 relaxation of the film alone, in VASP, 3 runs (108 atoms): 117 to 207 s each on 16 vCPUs (Intel Xeon).", "a search for the reaction's paths with the learned potential PET-MAD and D3(BJ), 3 runs (114 atoms): 5,256 to 6,378 s each on 8 vCPUs (Intel Xeon).", "r²SCAN+rVV10 search for the saddle and its two sides, in VASP, with the learned potential PET-MAD choosing the steps, 5 runs (114 atoms): 528 to 1,175 s each on 16 vCPUs (AMD EPYC, Intel Xeon).", "r²SCAN+rVV10 relaxation of the products, in VASP, with the learned potential PET-MAD choosing the steps, 6 runs (114 atoms): 155 to 259 s each on 16 vCPUs (AMD EPYC, Intel Xeon).", "single points in r²SCAN+rVV10, then rev-vdW-DF2, then r²SCAN, then PBE0-D3(BJ), in VASP, 12 runs (6 to 114 atoms): 226 to 1,118 s each on 16 vCPUs (AMD EPYC, Intel Xeon).", "r²SCAN+rVV10 vibrations of the reacting atoms, by finite differences, in VASP, 14 runs (108 to 114 atoms): 402 to 2,037 s each on 16 vCPUs (AMD EPYC, Intel Xeon).", "r²SCAN+rVV10 single points with no spin, opposed spins and as a triplet, in VASP, 7 runs (114 atoms): 361 to 825 s each on 16 vCPUs (AMD EPYC, Intel Xeon).", "r²SCAN+rVV10 relaxation of the film once the gas is taken out, in VASP, with the learned potential PET-MAD choosing the steps, 6 runs (108 atoms): 193 to 635 s each on 16 vCPUs (AMD EPYC, Intel Xeon).", "r²SCAN+rVV10 relaxation and vibrations of the free gas, in VASP (6 atoms): 964 s on 16 vCPUs (AMD EPYC)."]}